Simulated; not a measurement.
{"formula": "Tl2SeS4", "space_group": "C2/m", "property": "band gap", "method": {"name": "HSE06, without phonons or spin–orbit coupling, but for the values that name the coupling", "program": "dft", "known_error": "In our tests on 27 semiconductors to which it gave under 1 eV, HSE06 missed the measured gap by 0.2 eV on average."}, "notes": ["HSE06's band edges were sought on its k-mesh, at points where the ground state's bands lie at or near their edges, and where its own levels pointed to a narrower gap. So a place that symmetry doesn't fix is usually taken from those bands, and is only rough.", "The change that spin–orbit coupling makes to the gap is from HSE06 made self-consistent with it.", "In our tests on 16 gaps under 4 eV, HSE06 with the coupling was 0.2 eV narrower than measured on average, and it can be 1 eV narrower in an ionic crystal.", "Coordinates of k are in the reciprocal axes of the conventional cell."], "values": {"band_gap_eV": 0.97, "gap_type": "indirect", "valence_top_at": "near k = (0.09, 0.01, 0.26)", "conduction_bottom_at": "near k = (0.79, 0, −0.21)", "least_direct_gap_eV": 1.44, "least_direct_gap_at": "near k = (0.4, 0, 0.29)", "band_gap_with_spin_orbit_eV": 0.84, "least_direct_gap_with_spin_orbit_eV": 1.37}, "structure": {"cell": {"a": 10.285, "b": 8.061, "c": 4.65, "beta": 115.65}, "sites": [["Tl", "4i", 0.3197, 0, 0.6606], ["Se", "2a", 0, 0, 0], ["S", "8j", 0.0815, 0.2246, 0.7282]], "relaxed_in": "r²SCAN+rVV10", "starting_structure": "a calculated one, made by putting other elements into a structure from the Materials Project or the Crystallography Open Database and relaxing it with the learned potential PET-OMat"}, "ground_state": {"method": "r²SCAN+rVV10", "program": "dft", "energy_above_hull_meV_per_atom": 31, "band_gap_eV": 0.62, "band_gap_with_spin_orbit_eV": 0.5, "magnetic_order": "none"}, "run_times": {"this_property": ["HSE06 single point with band energies, 2 runs (7 atoms): 8 s (24 k-points, bands at 4 k-points) and 9 s (96 k-points, bands at 8 k-points) on 16 vCPUs.", "HSE06+SOC single point with band energies (7 atoms, 24 k-points, bands at 4 k-points): 46 s on 16 vCPUs (Intel Xeon).", "Together these used 17 vCPU-minutes."]}}